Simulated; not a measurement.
{"formula": "Sc5Pt", "space_group": "C2/m", "property": "plasma frequency and Fermi velocity", "method": {"name": "r²SCAN", "program": "The DFT code and BoltzTraP2 26.3.1", "known_error": "In our tests on 28 metals, its plasma frequencies missed the measured ones by 13% in the median and were mostly too high, most of all in the magnets Fe and FeSn, at 1.7 and 2.6 times the measured."}, "notes": ["BoltzTraP2 interpolated the bands from 1171 irreducible k-points. The sums over the Fermi surface are at 300 K, without spin–orbit coupling. The plasma frequency is Drude's, unscreened. All electrons are taken to have one mean free path λ, which isn't calculated. Correlations that make electrons heavier are left out.", "These are the figures of the magnetic order that is given, and can change much with that order.", "The remaining notes are on the crystal's structure and ground state.", "r²SCAN can give a metal moments that are too large, or that the real one lacks, and can choose the wrong order."], "structure": {"cell": {"a": 11.155, "b": 3.417, "c": 7.64, "beta": 112.08}, "sites": [["Sc", "2a", 0, 0, 0], ["Sc", "4i", 0.3317, 0, 0.2044], ["Sc", "4i", 0.3606, 0, 0.6321], ["Pt", "2c", 0, 0, 0.5]], "relaxed_in": "r²SCAN", "starting_structure": "a calculated one from the Alexandria database"}, "values": {"plasma_frequency_eV": 2.76, "rms_fermi_velocity_1e5_m_per_s": 2.86, "resistivity_times_mean_free_path_1e-16_ohm_m2": 20.4, "lowest_plasma_frequency_eV": 2.12, "highest_plasma_frequency_eV": 3.42, "resistivity_times_mean_free_path_along_best_axis_1e-16_ohm_m2": 14.3, "resistivity_times_mean_free_path_along_worst_axis_1e-16_ohm_m2": 28.6, "spin_polarisation_of_current_percent": -10}, "ground_state": {"method": "r²SCAN", "program": "dft", "energy_above_hull_meV_per_atom": 85, "magnetic_order": "ferromagnetic"}, "notes_on_the_results": {"notes": ["The plasma frequency is 3.42 eV along b, 2.57 at 6° from a and 2.12 at 6° from the normal to the ab plane, with a root mean square of 2.76.", "The resistivity times λ is 14.3 × 10⁻¹⁶ Ω m² along b, 23.6 at 4° from a and 28.6 at 4° from the normal to the ab plane, with a harmonic mean of 20.4.", "The mean plasma frequency is 1.85 eV for the majority spin and 2.04 eV for the minority spin, which add in squares. In these sums the two spins have 0.56 and 0.24 states per eV and atom, with root-mean-square velocities of 2.29 and 3.88 × 10⁵ m/s. With one relaxation time, the current's spin polarisation is 10%, in favour of the minority spin."]}, "run_times": {"this_property": ["r²SCAN single point with band energies, 6 runs (6 atoms, 900 k-points, spin-polarised): from 29 s (bands at 429 k-points) to 43 s (bands at 320 k-points) on 16 vCPUs (AMD EPYC), summing to 3.5 min.", "BoltzTraP2, band interpolation and Boltzmann transport, 3 runs (6 atoms, 11 bands): from 6 s (168 irreducible k-points) to 12 s (1,171 irreducible k-points) on 4 vCPUs (AMD EPYC), summing to 25 s.", "Together these used 58 vCPU-minutes."]}}